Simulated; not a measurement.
{"material": "amorphous CaMgSi₂O₆", "defect": "Cu in place of Mg", "method": "These results are calculated by density functional theory, in the hybrid HSE06 unless a key names another functional. The film is modelled by 6 periodic cells, with no surface, which were chosen from 8 for a low energy, a wide gap and few dangling bonds. First the learned potential PET-MAD-S 1.6 quenched them from the melt at about 70 K/ps, with springs to keep hot anions from pairing. r²SCAN then aged each by keeping whichever of over 100 local disturbances lowered it, and r²SCAN+rVV10 relaxed it to zero stress. Plain r²SCAN then relaxed its atoms once more. Each site is a random Mg atom of a cell. The film only relaxes about the defect, and isn't melted or annealed with it, so an impurity that was there during growth may be bonded otherwise. Our plane-wave PAW DFT code relaxed each charge at fixed volume and spin, first in r²SCAN (500 eV) from distorted starts and from the neighbouring charges' structures, and then in HSE06 (450 eV) from the best of those, at the k-point (¼, ¼, ¼), with Γ too for the band edges. Spin–orbit coupling and zero-point motion are left out. Charged cells have Kumagai and Oba's correction, and vertical levels that of Gake et al., both in our own code, with the film's dielectric constants from perturbation theory in r²SCAN, at Γ in one to three of its cells.", "known_error": "In our tests, mostly on vacancies, H and main-group guests in oxides and nitrides, a site's thermodynamic level in HSE06 moved by 0.05 eV in VASP at the same structures (root mean square), by 0.2 in a cell four times as large, and by 0.2 with 60% more starts, which moved a mean of six sites by 0.1. Most hardly moved, and a few by 1 eV or more. Those starts moved HSE06's vertical levels by 0.4 eV, and formation energies in both HSE06 and r²SCAN by 0.2, apart from two sites in Si₃N₄. Where we compared them, HSE06's gaps of such cells lay from about 1.5 eV under measured ones (SiO₂ and AlN) to about 1 over (Nb₂O₅), so whether a level near an edge is in a real film's gap isn't settled.", "check_against_measurements": "In HSE06, eleven vertical levels in amorphous oxides were 0.9 eV from measured absorption, photoemission and detrapping energies (root mean square), which misses our bar of 0.6, though an absorption also has the attraction that these leave out. The error in a change was 1.2 eV, against 2.1 for predicting none. HSE06's thermodynamic levels in two silicate glasses failed against redox potentials in melts: under 80% of pairs were in order, and changes were worse than predicting none. A melt compensates each charge and these cells don't, and the errors follow the defect's charge, by about 1 eV for each unit.", "warnings": ["Some of these results are doubtful; see the notes after them."], "definitions": "A level is the Fermi level at which two relaxed charges are equal in energy, whatever barrier lies between them. A vertical level keeps the atoms of its first charge, and has no attraction between electron and hole. Each method's edges are its own highest filled and lowest empty levels of the same cell with nothing added. They can be tail states, and they and the film's own traps can lie on the miscoordinated atoms that a fast quench leaves. U is the level at which a charge gains an electron less that at which it loses one. It is given only at sites where every carrier is on or beside the defect, and the spin on the Cu changes in both steps with no bond between anions made or broken, so its mean needn't be the difference of the mean levels. A carrier counts as spread if under about half of it lies in a sphere of 15 atoms' volume. So small a cell can't hold a shallow, hydrogen-like state. A state with no unpaired electron is spin-restricted. Each method has its own state of each charge, which is the lowest that it found, except that one with a spread carrier has to be 0.7 eV lower to count, and one with a carrier trapped elsewhere 0.5 eV. Charges that weren't tried can be lower, as the film itself can trap further carriers. A bond is any contact within 0.45 Å of the covalent radii's sum that no third atom bridges at over 80°. Formation energies have the Fermi level at the method's own valence edge, and exchange atoms with fcc Cu and hcp Mg. They leave out what the glass itself gained, where undoing the defect shows a gain. If the Cu held all the change, its formal valence would be the charge plus 2. An atom's spin or share is that in its Voronoi cell.", "charges_tried": ["+1", "0", "−1"], "site": "1 of 6", "place_angstrom": [11.05, 7.93, 9.61], "bonds_of_the_Mg_that_was_there_in_r2scan": "O at 1.88, O at 1.91, O at 1.96, O at 1.99 Å", "the_host_cells_atoms_by_number_of_bonds_in_r2scan": {"Ca": {"5": 2, "6": 2, "7": 7}, "Mg": {"4": 4, "5": 6, "6": 1}, "O": {"2": 12, "3": 29, "4": 25}, "Si": {"4": 22}}, "structure_before_relaxing_made_from_the_r2scan_host": {"lattice_angstrom": [[11.088, 0.131, -0.085], [0.129, 11.319, 0.274], [-0.087, 0.275, 10.987]], "positions_angstrom": {"Ca1": [3.55, 4.2, 11.16], "Ca2": [10.19, 10.29, 3.05], "Ca3": [2.14, 5.8, 8.34], "Ca4": [7.09, 5.32, 0.61], "Ca5": [0.68, 6.58, 4.44], "Ca6": [4.04, 1.63, 4.41], "Ca7": [9.24, 4.04, 3.02], "Ca8": [6.58, 8.19, 8.03], "Ca9": [10.82, 4.39, 10.49], "Ca10": [1.36, 10.61, 5.41], "Ca11": [7.5, 6.01, 5.47], "Mg12": [8.61, 1.08, 4.94], "Mg13": [4.07, 0.89, 1.49], "Mg14": [8.48, 2.64, 9.01], "Mg15": [10.12, 3.58, 6.65], "Mg16": [3.7, 0.8, 9.6], "Mg17": [6.88, 9.47, 4.71], "Mg18": [2.26, 3.89, 5.56], "Mg19": [6.15, 11.35, 7.42], "Mg20": [6.15, 5.21, 8.29], "Mg21": [1.92, 6.35, 1.18], "O22": [0.32, 11.08, 10.92], "O23": [3.83, 9.48, 2.57], "O24": [5.33, 11.05, 9.26], "O25": [1.75, 3.79, 9.63], "O26": [8.08, 8.18, 5.86], "O27": [3.97, 3.16, 6.05], "O28": [4.72, 2.18, 10.77], "O29": [9.33, 4.92, 0.88], "O30": [1.63, 8.06, 8.79], "O31": [3.1, 2.04, 8.21], "O32": [5.7, 2.11, 7.76], "O33": [2.51, 10.45, 9.53], "O34": [9.66, 5.51, 6.28], "O35": [1.1, 3.61, 7.14], "O36": [9.23, 9.92, 1.18], "O37": [8.42, 2.19, 6.98], "O38": [10.67, 8.75, 4.89], "O39": [7.65, 10.29, 8.02], "O40": [9.48, 9.14, 9.67], "O41": [3.15, 6.47, 10.66], "O42": [10.15, 6.35, 2.86], "O43": [8.6, 10.43, 4.93], "O44": [5.76, 6.5, 9.9], "O45": [8.64, 7.35, 0.69], "O46": [5.45, 10.48, 0.9], "O47": [3.92, 8.08, 5.19], "O48": [6.99, 3.34, -1.19], "O49": [7.94, 6.31, 8.17], "O50": [4.31, 4.37, 8.48], "O51": [5.55, 0.91, 2.76], "O52": [7.14, 9.53, 10.52], "O53": [0.37, 2.52, 2.69], "O54": [3.06, 2.49, 2.3], "O55": [1.67, 1.81, 4.94], "O56": [3.06, 9.57, 7.16], "O57": [4.23, 8.41, 9.22], "O58": [9.55, 4.16, 8.48], "O59": [0.65, 1.48, 8.7], "O60": [6.38, 8.91, 2.95], "O61": [6.81, 2.74, 1.26], "O62": [6.72, 4.13, 6.52], "O63": [10.72, 6.36, 8.62], "O64": [10.03, 9.71, 7.16], "O65": [10.56, 0.64, 4.26], "O66": [5.64, 3.3, 3.6], "O67": [9.53, 0.35, 8.7], "O68": [9.89, 2.26, 10.39], "O69": [5.4, 6.6, 6.79], "O70": [10.24, 3.08, 4.84], "O71": [0.09, 6.69, 0.47], "O72": [3.58, 10.79, 5.05], "O73": [1.74, 4.45, 3.81], "O74": [1.6, 4.39, 1.21], "O75": [4.9, 5.76, 4.36], "O76": [5.02, 7.88, 0.82], "O77": [7.03, 1.01, 10.4], "O78": [5.64, 9.74, 6.32], "O79": [1.34, 9.96, 3.23], "O80": [2.79, 5.89, 6.1], "O81": [7.24, 5.28, 3.19], "O82": [8.04, 2.07, 3.37], "O83": [2.01, 8.98, 0.83], "O84": [2.08, 7.39, 2.83], "O85": [6.52, 1.31, 5.58], "O86": [2.61, 0.57, 11.25], "O87": [5.05, 5.04, 1.69], "Si88": [5.25, 9.12, 1.88], "Si89": [2.3, 8.94, 2.49], "Si90": [6.4, 2.19, -0.22], "Si91": [9.36, 9.18, 5.72], "Si92": [6.87, 2.55, 6.57], "Si93": [10.62, 1.06, 9.67], "Si94": [9.17, 10.24, 8.44], "Si95": [9.89, 6.4, 1.29], "Si96": [4.51, 7.33, 10.47], "Si97": [6.55, 2.16, 2.81], "Si98": [4.23, 6.52, 5.65], "Si99": [8.6, 9.17, 11.15], "Si100": [6.29, 10.92, 10.55], "Si101": [1.6, 2.76, 8.42], "Si102": [4.32, 3.04, 7.59], "Si103": [1.86, 10.67, 11.04], "Si104": [9.43, 5.71, 7.9], "Si105": [5.65, 4.9, 3.18], "Si106": [0.22, 1.94, 4.24], "Si107": [1.76, 3.46, 2.53], "Si108": [4.1, 9.54, 5.87], "Si109": [2.84, 9.08, 8.69], "Cu110": [11.05, 7.93, 9.61]}}, "gap_in_hse06_ev": 5.88, "gap_in_r2scan_ev": 4.85, "levels": [{"charges": "+1/0", "above_valence_edge_in_hse06_ev": 0.3, "below_conduction_edge_in_hse06_ev": 5.58, "above_valence_edge_in_r2scan_ev": 0.13}, {"charges": "0/−1", "above_valence_edge_in_hse06_ev": 3.25, "below_conduction_edge_in_hse06_ev": 2.62, "above_valence_edge_in_r2scan_ev": 2.4}], "vertical_levels": [{"from_charge": "+1", "to_charge": "0", "above_valence_edge_in_hse06_ev": 1.46, "below_conduction_edge_in_hse06_ev": 4.41}, {"from_charge": "0", "to_charge": "−1", "above_valence_edge_in_hse06_ev": 4.74, "below_conduction_edge_in_hse06_ev": 1.14}, {"from_charge": "−1", "to_charge": "0", "above_valence_edge_in_hse06_ev": 1.63, "below_conduction_edge_in_hse06_ev": 4.24}], "u_by_charge_in_hse06_ev": {"0": 2.96}, "states_in_hse06": [{"charge": "+1", "unpaired_electrons": 2, "carriers": "on or beside the defect", "lowest_of_the_charges_tried_at_fermi_levels": "below 0.30 eV", "formation_energy_in_r2scan_ev": 4.86, "correction_included_in_hse06_ev": 0.25, "bonds_of_the_added_Cu": "O at 1.86, O at 1.89, O at 1.91, O at 1.92 Å", "atoms_with_most_spin": [{"atom": "Cu110", "spin": 0.94}, {"atom": "O63", "spin": 0.57, "from_the_added_atom_angstrom": 1.9, "bonds": "Si at 1.65, Cu at 1.89 Å"}, {"atom": "O34", "spin": 0.17, "from_the_added_atom_angstrom": 4.4, "bonds": "Si at 1.63, Mg at 2.02, Ca at 2.39 Å"}, {"atom": "O71", "spin": 0.12, "from_the_added_atom_angstrom": 1.9, "bonds": "Si at 1.67, Cu at 1.91, Mg at 2.04, Ca at 2.87 Å"}], "other_minima": [{"uncorrected_energy_over_this_in_hse06_ev": 0.52, "unpaired_electrons": 0}], "unpaired_electrons_tried_in_either_method": [0, 2], "starts": {"HSE06": 2, "r²SCAN": 19}, "largest_force_ev_per_angstrom": 0.049, "relaxed_positions_of_atoms_that_moved_over_0.15_angstrom": {"Ca3": [2.37, 5.72, 8.37], "Ca5": [0.79, 6.62, 4.35], "Ca9": [10.98, 4.14, 10.81], "Ca11": [7.35, 6.01, 5.49], "Mg12": [8.64, 1.01, 4.73], "Mg14": [8.57, 3.13, 9.25], "O30": [1.69, 7.92, 8.85], "O34": [9.52, 5.42, 6.28], "O36": [9.33, 9.81, 1.11], "O37": [8.52, 2.54, 7.43], "O42": [10.33, 6.38, 2.66], "O58": [9.81, 4.56, 8.74], "O63": [10.57, 6.9, 7.99], "O65": [10.55, 0.62, 4.12], "O67": [9.59, 0.23, 8.63], "O70": [10.15, 2.97, 4.93], "O71": [0.08, 6.58, 0.2], "O85": [6.96, 1.33, 5.79], "Si92": [7.04, 2.61, 6.78], "Si95": [9.9, 6.34, 1.14], "Si104": [9.33, 5.82, 7.85], "Cu110": [11.06, 7.97, 9.46]}}, {"charge": "0", "unpaired_electrons": 1, "carriers": "on or beside the defect", "lowest_of_the_charges_tried_at_fermi_levels": "above 0.30 eV and below 3.25 eV", "formation_energy_in_r2scan_ev": 4.99, "bonds_of_the_added_Cu": "O at 1.82, O at 1.90, O at 2.00, O at 2.02 Å", "atoms_with_most_spin": [{"atom": "Cu110", "spin": 0.78}, {"atom": "O63", "spin": 0.11, "from_the_added_atom_angstrom": 1.8, "bonds": "Si at 1.61, Cu at 1.82 Å"}], "unpaired_electrons_tried_in_either_method": [1], "starts": {"HSE06": 1, "r²SCAN": 14}, "largest_force_ev_per_angstrom": 0.024, "relaxed_positions_of_atoms_that_moved_over_0.15_angstrom": {"Ca3": [2.34, 5.74, 8.32], "Ca7": [9.23, 4.12, 3.15], "Ca9": [10.99, 4.29, 10.74], "Mg12": [8.68, 1.04, 4.74], "Mg14": [8.61, 3.31, 9.22], "O22": [0.32, 11.26, 10.95], "O30": [1.72, 7.89, 8.83], "O34": [9.48, 5.37, 6.14], "O36": [9.34, 9.81, 1.09], "O37": [8.51, 2.59, 7.45], "O42": [10.25, 6.37, 2.73], "O49": [7.86, 6.31, 8.03], "O58": [9.88, 4.67, 8.64], "O63": [10.52, 7.09, 7.77], "O64": [10.05, 9.84, 7.03], "O65": [10.59, 0.58, 4.1], "O70": [10.13, 2.88, 4.95], "O71": [0.08, 6.49, 0.27], "O85": [6.99, 1.33, 5.8], "Si92": [7.04, 2.62, 6.79], "Si104": [9.41, 5.94, 7.68], "Cu110": [11.02, 7.81, 9.37]}}, {"charge": "−1", "unpaired_electrons": 0, "carriers": "on or beside the defect", "lowest_of_the_charges_tried_at_fermi_levels": "above 3.25 eV", "formation_energy_in_r2scan_ev": 7.38, "correction_included_in_hse06_ev": 0.19, "bonds_of_the_added_Cu": "O at 1.91, O at 1.92, O at 2.19, O at 2.24 Å", "other_minima": [{"uncorrected_energy_over_this_in_hse06_ev": 0.18, "unpaired_electrons": 0}], "unpaired_electrons_tried_in_either_method": [0, 2], "starts": {"HSE06": 2, "r²SCAN": 21}, "largest_force_ev_per_angstrom": 0.031, "relaxed_positions_of_atoms_that_moved_over_0.15_angstrom": {"Ca2": [10.26, 10.13, 2.97], "Ca3": [1.88, 5.87, 8.21], "Ca7": [9.2, 4.14, 3.25], "Ca9": [10.92, 4.33, 10.74], "Ca11": [7.34, 6.01, 5.5], "Mg12": [8.68, 1.03, 4.74], "Mg14": [8.58, 3.14, 9.19], "O29": [9.27, 4.82, 0.99], "O34": [9.42, 5.25, 6.09], "O36": [9.34, 9.8, 1.1], "O37": [8.46, 2.46, 7.4], "O49": [7.91, 6.31, 8.0], "O58": [9.8, 4.51, 8.59], "O63": [10.7, 6.8, 7.72], "O65": [10.61, 0.54, 4.06], "O70": [10.12, 2.79, 4.95], "O71": [0.07, 6.46, 0.47], "O85": [6.91, 1.32, 5.74], "Si92": [6.98, 2.58, 6.75], "Si104": [9.43, 5.83, 7.64], "Cu110": [10.96, 7.38, 9.53]}}], "notes_on_the_results": {"warnings": ["HSE06 often shares a hole between two O in silica, as at five of our six sites of Al there, where spin resonance finds it on one."]}}